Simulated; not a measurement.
{"formula": "BiP5O14", "space_group": "Pnma", "property": "refractive index and optical absorption", "method": {"name": "r²SCAN by independent particles, moved to HSE06's gap, without excitons, local fields, phonons or spin–orbit coupling", "program": "dft", "known_error": "In our tests on 54 crystals with direct gaps over 1.2 eV, it missed the refractive index measured below the gap by 3% on average, while Abbe numbers were about a quarter too high, and absorption near the edge was often only half the measured."}, "notes": ["If p, d or f levels of Bi form a band edge, spin–orbit coupling mixes them, which can brighten a weak or forbidden transition, though not one that parity forbids.", "The onsets share the error of HSE06's gap. In our tests on 56 compounds of Tl, Pb or Bi, HSE06 without spin–orbit coupling missed the measured gap by 0.5 eV on average, and was usually too wide.", "Coordinates of k are in the reciprocal axes of the conventional cell.", "The remaining notes are on the crystal's structure and ground state.", "With spin–orbit coupling a gap in r²SCAN is usually too narrow, so it needn't be nearer the real one than the gap without."], "caution": "Some of these results are doubtful; see the notes after them.", "values": {"refractive_index_at_long_wavelengths": 1.66, "electronic_permittivity": 2.77, "refractive_index_at_589_nm": 1.68, "refractive_index_at_589_nm_by_polarisation": {"along a": 1.68, "along b": 1.68, "along c": 1.69}, "birefringence_at_long_wavelengths": 0.015, "birefringence_at_589_nm": 0.015, "abbe_number": 61, "onset_of_direct_absorption_at_1_per_μm_eV": 7.08, "onset_above_band_gap_eV": 0.06, "onset_of_direct_absorption_at_10_per_μm_eV": 7.13, "direct_absorption_at_589_nm_per_μm": 0, "efficiency_of_an_ideal_solar_cell_0.5_μm_thick_by_direct_absorption_percent": 0.0}, "structure": {"cell": {"a": 8.769, "b": 12.963, "c": 9.127}, "sites": [["Bi", "4c", 0.0227, 0.25, 0.0641], ["P", "4c", 0.4315, 0.25, 0.0036], ["P", "8d", 0.0082, 0.5835, 0.2976], ["P", "8d", 0.2438, 0.5634, 0.7714], ["O", "4c", 0.2745, 0.25, 0.9426], ["O", "4c", 0.4645, 0.25, 0.1619], ["O", "8d", 0.007, 0.634, 0.1546], ["O", "8d", 0.0258, 0.1544, 0.5673], ["O", "8d", 0.114, 0.5031, 0.6793], ["O", "8d", 0.1571, 0.111, 0.1585], ["O", "8d", 0.1635, 0.5317, 0.3434], ["O", "8d", 0.1763, 0.623, 0.8926]], "relaxed_in": "r²SCAN", "starting_structure": "a calculated one from the Materials Project"}, "ground_state": {"method": "r²SCAN", "program": "dft", "energy_above_hull_meV_per_atom": 0, "magnetic_order": "none"}, "notes_on_the_results": {"notes": ["Every transition is moved up by 1.00 eV, which makes the least direct gap 7.08 eV, as in HSE06. The band gap in HSE06 is 7.02 eV, and without phonons nothing is absorbed between the two.", "The transition across r²SCAN's least direct gap, at a point near k = (0.42, 0, 0.33), is weak: its Kane energy 2|p|²/m is 0.13 eV, as a mean over polarisations (0.27 along a, 0.00 along b and 0.13 along c). Several states lie at each end, and the Kane energy is summed over those at one end. The first transition at that point whose mean Kane energy is 1 eV or more lies 0.07 eV higher. But absorption is strong just above that gap, so the transition across the least direct gap doesn't describe the edge.", "Up to 14 eV, the mean ε₂, smoothed by 0.1 eV, has peaks of 2.0 at 7.8 eV, 2.4 at 8.7 eV and 3.2 at 11.8 eV.", "Spin–orbit coupling, which is left out, narrows the least direct gap by 1.21 eV, and may move the onsets by as much.", "The remaining notes are on the crystal's structure and ground state.", "The ground state's band edges weren't searched for again with spin–orbit coupling, so its gap with that may be too wide.", "Without spin–orbit coupling, a wide gap in r²SCAN of an oxide of Bi is typically within about 10% of the measured edge of absorption."]}, "run_times": {"this_property": ["HSE06 single point with band energies (80 atoms, 4 k-points, bands at 7 k-points): 73 s on 32 vCPUs (Intel Xeon).", "r²SCAN single point with independent-particle optics (80 atoms, 24 k-points, 490 bands, k·p interpolation between the k-points): 87 s on 16 vCPUs (AMD EPYC).", "r²SCAN single point with independent-particle optics (80 atoms, 24 k-points, 1 k-point for the optics, 157 empty bands): 77 s on 16 vCPUs (Intel Xeon).", "Together these used 83 vCPU-minutes."]}}